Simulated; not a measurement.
{"formula": "FeIr3", "space_group": "Cmmm", "property": "magnetocrystalline anisotropy and orbital moments", "method": {"name": "r²SCAN with spin–orbit coupling, in the projected form, by second variation, summed by tetrahedra", "program": "dft", "known_error": "On 20 ferromagnetic metals in our tests, given their measured structures and orders, it had the measured easy direction for 16 and the anisotropy constant within a factor of two for 10, but another order can reverse its sign. r²SCAN has no unique form for spins that can tilt. On 60 random magnets with small cells, in the DFT code but with smearing, older PAW data and coarser k-meshes, the spin–orbit part in its multicollinear form, which we trust less, differed from the projected form's by a median of 21%, and had the other sign for 6. In the projected form, second variation came within 10% of self-consistent runs for 56 of the 58 of those that had both."}, "notes": ["With so heavy an element, second variation can be a third off a self-consistent result.", "The anisotropy is for 0 K, and includes the dipolar energy. We haven't tested the orbital moments against measurements.", "An element's sites are numbered as they come in the structure.", "The remaining notes are on the crystal's structure and ground state.", "r²SCAN puts the magnetic metals Cr, Fe and Co too low in energy beside many of their compounds, so one that has been made can seem unstable, most of all where that element is among its competing phases.", "r²SCAN can give a metal moments that are too large, or that the real one lacks, and can choose the wrong order."], "values": {"anisotropy_constant_MJ_per_m3": 3.09, "anisotropy_energy_meV_per_magnetic_atom": 1.1, "easy_axis": "b", "hard_axis": "c", "direction_is_clear_of_the_k_point_error": true, "orbital_moments_μB": {"spins along b": {"Fe": 0.069, "Ir1": 0.035}, "spins along a": {"Fe": 0.116, "Ir1": 0.001}}}, "structure": {"cell": {"a": 5.424, "b": 7.513, "c": 2.713}, "sites": [["Fe", "2a", 0, 0, 0], ["Ir", "2b", 0.5, 0, 0], ["Ir", "4f", 0.25, 0.25, 0.5]], "relaxed_in": "r²SCAN", "starting_structure": "a calculated one from the Alexandria database"}, "ground_state": {"method": "r²SCAN", "program": "dft", "energy_above_hull_meV_per_atom": 7, "magnetic_order": "antiferromagnetic"}, "notes_on_the_results": {"notes": ["In the calculated order, spins are parallel out to 2.71 Å, and opposed in all of the Fe–Fe pairs at 4.63 Å and in all at 5.37 Å. The real crystal's pattern can be another.", "Spin–orbit coupling is added to the collinear state by second variation. In r²SCAN the spin moments within atomic spheres are Fe ±3.26 μB.", "The easiest direction is b. Spins along a cost 1.07 meV per magnetic atom more, and along c, the hardest, 3.54. The barrier between the first two is K = 3.09 MJ/m³, to within about 0.11 from the k-points and how they are summed.", "In meV per magnetic atom, the energy along a less that along b is made of +1.07 from spin–orbit coupling in second variation with smearing, +0.03 from removing the smearing and −0.03 from the dipolar fields between the atoms (without a sample's shape). Half the change in each element's spin–orbit energy is Fe −0.97, Ir +1.48. That splits what two elements cause together equally between them, and would add up to the first part if second order were exact. Here the shares add up to +0.52, which is far from it, so they are at best a rough guide to which element causes the anisotropy.", "Orbital moments are means over a site's atoms, projected on orthogonalised (Löwdin) atomic orbitals, in second variation, and positive where parallel to the atom's spin.", "The dipolar part is summed over the spin density of the run without spin–orbit coupling. It leaves out each atom's field on itself, taking an atom to be all the points that lie nearest to it.", "In its projected form, r²SCAN sees the spin density only along the direction that is being tested, so a tilt of the spins away from that direction has no exchange field.", "The finest k-mesh has 10,368 points. The directions' energies are summed on it by tetrahedra, which have no smearing but converge more slowly with the k-mesh. The density, the spin and orbital moments and the elements' shares have a Gaussian smearing of 0.1 eV. The PAW data and the cutoff, of 627 eV, are the defaults of the DFT code."]}, "run_times": {"this_property": ["r²SCAN single point (8 atoms, 384 k-points, spin-polarised): 36 s on 4 vCPUs (Intel Xeon).", "NumPy and SciPy, dipolar sum over the spin density: 5 s on 4 vCPUs (Intel Xeon).", "r²SCAN single point with force-theorem magnetic anisotropy, continued from the converged state, 2 runs (8 atoms, 384 k-points, spin-polarised): 6.1 min (3,072-point k-mesh for the non-self-consistent bands) and 14 min (10,368-point k-mesh for the non-self-consistent bands) on 4 vCPUs (Intel Xeon).", "Together these used 82 vCPU-minutes."]}}